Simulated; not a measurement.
{"formula": "CuMnTeO6", "space_group": "P4_2nm", "property": "magnetic ground state among collinear orders", "method": {"name": "r²SCAN", "program": "dft", "known_error": "On oxides and halides that come out as metals without a U in our tests, it told rightly whether a magnet has a net moment or is an antiferromagnet in 25 of 44, and gave moments to 32 of 38 that have no magnetic order. Its competing phases and elements may have used any of our builds. Put on one zero, their energies agreed within 0.13 meV per atom in nine of ten, but about one magnetic run in fifty ended in another state."}, "notes": ["The moments are spins alone, and a site's is that within a sphere whose radius is about 0.4 of its atom's shortest bond.", "A label such as O1 counts that element's sites, in the structure's order.", "The values with spin–orbit coupling rest on a further run, with no atom moved and the spins started along c. All the others leave it out.", "The polarisation is averaged over about 0.1 eV.", "r²SCAN binds monovalent Cu in oxides too weakly against divalent Cu and the metal, by about 0.1 eV for each Cu atom in our test against measurement. So it makes Cu₂O unstable against CuO and Cu, though the real one is stable.", "Without a U, r²SCAN can turn an insulating oxide or halide with moments into a metal.", "r²SCAN can give a metal moments that are too large, or that the real one lacks, and can choose the wrong order."], "caution": "Some of these results are doubtful; see the notes after them.", "values": {"magnetic_order": "ferrimagnetic", "kind_of_order_is_decided_in_this_method": true, "net_moment_μB_per_formula_unit": 2.0, "magnetisation_T": 0.25, "site_moments_μB": {"Cu": -0.79, "Mn": 2.73, "O1": -0.05, "O2": -0.08, "O3": -0.05}, "spin_polarisation_at_fermi_level_percent": 100, "whole_band_gap_of_the_insulating_spin_eV": 1.56, "with_spin_orbit": {"sizes_of_spin_moments_μB": {"Cu": 0.79, "Mn": 2.72}, "net_spin_moment_μB_per_formula_unit": 2.0}, "without_it_on_the_same_k_points": {"sizes_of_spin_moments_μB": {"Cu": 0.79, "Mn": 2.73}, "net_spin_moment_μB_per_formula_unit": 2.0}, "list_of_orders": [{"order": "the ground state's order (spins opposed in all of the Cu–Mn pairs at 2.92 Å, all at 3.57 Å and none of the Cu–Cu pairs at 4.59 Å)", "energy_meV_per_magnetic_atom": -40}, {"order": "spins opposed in none of the Cu–Mn pairs at 2.92 Å, half at 3.57 Å and all of the Cu–Cu pairs at 4.59 Å", "energy_meV_per_magnetic_atom": -19.6}, {"order": "spins opposed in half of the Cu–Mn pairs at 2.92 Å, half at 3.57 Å and none of the Cu–Cu pairs at 4.59 Å", "energy_meV_per_magnetic_atom": -17.9}, {"order": "parallel spins", "energy_meV_per_magnetic_atom": 0}]}, "structure": {"cell": {"a": 4.558, "c": 8.947}, "sites": [["Cu", "2a", 0, 0, 0], ["Mn", "2a", 0, 0, 0.3324], ["Te", "2a", 0, 0, 0.6675], ["O", "4c", 0.1875, 0.1875, 0.4978], ["O", "4c", 0.2002, 0.2002, 0.8286], ["O", "4c", 0.1976, 0.1976, 0.172]], "relaxed_in": "r²SCAN", "starting_structure": "a calculated one from the Alexandria database"}, "ground_state": {"method": "r²SCAN", "program": "dft", "energy_above_hull_meV_per_atom": 4}, "notes_on_the_results": {"notes": ["By their coarse meshes of k-points, the list's energies can be several meV off.", "Spins are opposed in all of the Cu–Mn pairs at 2.97 Å and in all at 3.56 Å.", "This is the lowest state found from 20 collinear starts. The list's distances and energies, per Cu or Mn atom, are from rougher runs with fewer k-points, on the structure relaxed from parallel spins. With the two compared states relaxed and with the full k-points, this state lies 49 meV per Cu or Mn atom below parallel spins. The list leaves out further states, from −16.0 up.", "It is a half-metal, with its gap in the minority spin."]}}